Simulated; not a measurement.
{"formula": "Co5CuGa6", "space_group": "P2/m", "property": "relaxed structure and formation energy", "method": {"name": "r²SCAN", "program": "dft", "known_error": "On magnetic metals in our tests, it missed measured formation enthalpies by 0.08 eV per atom and volumes by 2% on average. Its competing phases and elements may have used any of our builds. Put on one zero, their energies agreed within 0.13 meV per atom in nine of ten, but about one magnetic run in fifty ended in another state."}, "notes": ["A learned potential took the relaxation's first steps, and DFT finished it. No distortion of lower symmetry was looked for, except any that an order of spins or orbitals brings, so the crystal may be unstable against one.", "The hull is built from a list of measured and predicted phases of these elements, in the same method. Most of those were relaxed by a learned potential and then loosely by DFT, which in a few left the potential's cell as it was.", "In our tests the cohesive energies of 22 transition metals missed by 0.4 eV per atom on average, and a compound carries its elements' errors in proportion.", "The states at the Fermi level are averaged over about 0.1 eV.", "A label such as Co1 counts that element's sites, in the structure's order.", "The formation energy is relative to ferromagnetic fcc Co (lower in r²SCAN than its usual form), fcc Cu and α-Ga.", "Our list of phases has no other structure of this formula, so none was compared.", "r²SCAN puts the magnetic metals Cr, Fe and Co too low in energy beside many of their compounds, so one that has been made can seem unstable, most of all where that element is among its competing phases. In our tests, the formation energies of CoSb, Co₂P, Zr₂Co, HfCo₂, FeGe, FeSi and Cr₃Si lay about 0.1 to 0.2 eV per atom above measured ones, but those of Pt's alloys with Cr or Fe (CrPt₃, FePt, FePt₃ and Fe₃Pt) lay about as far below.", "r²SCAN can give a metal moments that are too large, or that the real one lacks, and can choose the wrong order."], "caution": "Some of these results are doubtful; see the notes after them.", "structure": {"cell": {"a": 4.038, "b": 5.849, "c": 6.331, "beta": 106.53}, "sites": [["Co", "1a", 0, 0, 0], ["Co", "2m", 0.3328, 0, 0.6716], ["Co", "2n", 0.3331, 0.5, 0.6738], ["Cu", "1b", 0, 0.5, 0], ["Ga", "2j", 0.5, 0.2426, 0], ["Ga", "4o", 0.1734, 0.2458, 0.3411]], "relaxed_in": "r²SCAN", "before_relaxation": {"source": "a calculated one from the Alexandria database", "space_group": "P2/m", "cell": {"a": 4.189, "b": 5.612, "c": 6.43, "beta": 103.18}, "sites": [["Co", "1a", 0, 0, 0], ["Co", "2m", 0.3278, 0, 0.6728], ["Co", "2n", 0.3126, 0.5, 0.6698], ["Cu", "1b", 0, 0.5, 0], ["Ga", "2j", 0.5, 0.2453, 0], ["Ga", "4o", 0.1822, 0.2464, 0.3409]]}}, "values": {"formation_energy_eV_per_atom": -0.146, "energy_above_hull_meV_per_atom": 37, "cohesive_energy_eV_per_atom": 3.86, "band_gap_eV": 0.0, "states_at_fermi_level_per_eV_per_atom": 0.31, "unenhanced_sommerfeld_coefficient_mJ_per_K2_per_mol_of_atoms": 0.74, "density_g_per_cm3": 9.0, "volume_Å3_per_atom": 11.95, "magnetic_order": "antiferromagnetic", "kind_of_order_is_decided_in_this_method": false, "net_moment_μB_per_formula_unit": 0.0, "dimensions_of_bonding": 3, "is_polar": false, "nearest_neighbours_Å": {"Co–Ga": 2.45, "Cu–Ga": 2.52}, "neighbours": {"Co1": "8 Ga (4 at 2.47 and 4 at 2.52 Å), 4 Co (2 at 2.78 and 2 at 2.90 Å) and 2 Cu at 2.92 Å", "Co2": "8 Ga (2 at 2.45, 2 at 2.47 and 4 at 2.48 Å) and 6 Co at 2.78 to 2.94 Å", "Co3": "8 Ga (2 at 2.49 and 6 at 2.51 Å), 2 Cu at 2.77 and 2.89 Å and 4 Co (1 at 2.89, 2 at 2.92 and 1 at 2.95 Å)", "Cu": "8 Ga (4 at 2.52 and 4 at 2.55 Å) and 6 Co (2 at 2.77, 2 at 2.89 and 2 at 2.92 Å)", "Ga1": "6 Co (2 at 2.45, 2 at 2.47 and 2 at 2.49 Å), 2 Cu at 2.52 Å and 3 Ga (2 at 2.83 and 1 at 2.84 Å)", "Ga2": "7 Co at 2.47 to 2.52 Å, 1 Cu at 2.55 Å and 6 Ga at 2.76 to 2.97 Å"}, "lowest_mixture_of_other_formulas": [{"formula": "CoGa", "space_group": "Pm-3m", "share_of_atoms": 0.774, "formation_energy_eV_per_atom": -0.189, "structure_is_from": "the Materials Project"}, {"formula": "CoCuGa3", "space_group": "P3m1", "share_of_atoms": 0.149, "formation_energy_eV_per_atom": -0.192, "structure_is_from": "our own calculations"}, {"formula": "Cu9Ga4", "space_group": "P-43m", "share_of_atoms": 0.077, "formation_energy_eV_per_atom": -0.118, "structure_is_from": "the Materials Project"}], "energy_above_that_mixture_meV_per_atom": 37}, "notes_on_the_results": {"notes": ["The magnetic order is undecided, since the lowest states are too close to rank with confidence."]}, "run_times": {"relaxation_and_ground_state": ["The learned potential PET-OMat, first guess at the structure, which DFT may not use (12 atoms): 8 s on 4 vCPUs (AMD EPYC).", "r²SCAN single point, 2 runs (12 atoms): 17 s (320 k-points, light settings) and 18 s (60 k-points, spin-polarised) on 4 vCPUs (AMD EPYC).", "r²SCAN single point, 41 runs (spin-polarised): from 11 s (12 atoms, 384 k-points, light settings) to 1.9 min (24 atoms, 192 k-points, light settings) on 16 vCPUs (AMD EPYC), summing to 27 min.", "r²SCAN relaxation, 6 runs: from 19 s (12 atoms, 270 k-points, 7 steps) to 71 s (24 atoms, 150 k-points, spin-polarised, 5 steps) on 16 vCPUs (AMD EPYC), summing to 4.1 min.", "r²SCAN single point with band energies (24 atoms, 288 k-points, bands at 256 k-points, spin-polarised): 2.4 min on 16 vCPUs (AMD EPYC).", "Together these used 9.0 vCPU-hours."]}}